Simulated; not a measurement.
{"formula": "BaMn2P2", "space_group": "I4/mmm", "property": "relaxed structure and ground state", "method": {"name": "r²SCAN", "program": "dft", "in_general": "The crystal is relaxed with density functional theory in a plane-wave PAW code, using r²SCAN, a meta-GGA functional, with spin. DFT starts from a learned potential's guess (PET-MAD or PET-OMat) where that lies near the starting structure, and from the starting structure too where the guess goes far. A few collinear magnetic orders are tried wherever a moment survives, and the relaxation keeps the starting symmetry unless such an order lowers it. All this is at 0 K, for perfectly ordered crystals, without zero-point energy, spin–orbit coupling, a Hubbard U or long-range dispersion forces."}, "values": {"volume_Å3_per_atom": 21.3, "density_g_per_cm3": 4.82, "formation_energy_eV_per_atom": -1.051, "cohesive_energy_eV_per_atom": 4.1, "band_gap_eV": 0.46, "least_direct_gap_eV": 0.6, "magnetic_order": "antiferromagnetic", "net_spin_moment_μB_per_formula_unit": 0.0, "largest_atomic_spin_moment_μB": 3.7}, "structure": {"cell": {"a": 4.036, "c": 13.07}, "sites": [["Ba", "2a", 0, 0, 0], ["Mn", "4d", 0, 0.5, 0.25], ["P", "4e", 0, 0, 0.3544]], "relaxed_in": "r²SCAN", "starting_structure": "a measured one from the Crystallography Open Database", "before_relaxation": {"space_group": "I4/mmm", "cell": {"a": 4.037, "c": 13.061}, "sites": [["Ba", "2a", 0, 0, 0], ["Mn", "4d", 0, 0.5, 0.25], ["P", "4e", 0, 0, 0.357]]}}, "measured": ["The calculation began from the structure of COD 7221162 (Zeitschrift fuer Naturforschung, Teil B. Anorganische Chemie, Organische Chemie (33,1978-41,1986) 35 141 1980)."], "notes_on_the_results": {"notes": ["Relaxed BaMn₂P₂: space group I4/mmm, 5 atoms in the primitive cell, 21.30 Å³ per atom, 4.82 g/cm³", "Neighbours: Ba has 8 P at 3.43 Å [BaP₈ cube]. Mn has 4 P at 2.44 Å and 4 Mn at 2.85 Å [MnP₄ tetrahedron]. P has 4 Mn at 2.44 Å and 4 Ba at 3.43 Å. The shortest Ba–Mn distance is 3.84 Å.", "Formation energy: −1.051 eV per atom, from bcc Ba (space group Im-3m), antiferromagnetic δ-Mn (space group Im-3m, lower in r²SCAN than its usual form) and black P (space group Cmce; measured enthalpies usually start from red P or else from white P, which lies higher).", "Magnetism: antiferromagnetic, with no net moment. Spins are opposed in all of the Mn–Mn pairs at 2.85 Å and in none at 4.04 Å. The spins form alternating (101) layers, 1.9 Å apart. The moments within atomic spheres, whose radii are about 0.4 of each atom's shortest bond and so grow with it, are Mn ±3.70 μB.", "This is the lowest state found from 23 collinear starts. On one structure close to the final one, rougher runs with fewer k-points give the states these energies in meV per Mn, by the share of Mn–Mn pairs that are opposed: this order (all at 2.85 Å and all at 6.54 Å), −521; all at 2.85 Å and none at 6.54 Å, −502; half at 2.85 Å and none at 6.54 Å, −389; half at 2.85 Å and half at 6.54 Å, −313; parallel, 0. With each relaxed and with the full k-points, this state lies 507 meV per Mn below parallel spins. The list leaves out further states, from −13.2 up. In the list, the states at −313 and 0 are metals.", "Band gap (r²SCAN): 0.46 eV, indirect, from a point near k = (0.04, 0.04, 0) to a point near k = (0, 0, 0.6). The least direct gap is 0.60 eV, at a point near k = (0, 0, 0.6). Here k is in the reciprocal axes of the conventional cell."]}, "run_times": {"this_calculation": ["The learned potential PET-OMat, first guess at the structure, which DFT may not use (5 atoms): 7 s on 4 vCPUs (AMD EPYC).", "r²SCAN single point, 25 runs: from 3 s (5 atoms, 400 k-points, light settings) to 10 s (5 atoms, 800 k-points, spin-polarised) on 4 vCPUs (AMD EPYC), summing to 2.5 min.", "r²SCAN single point, 7 runs (spin-polarised): from 5 s (20 atoms, 98 k-points, light settings) to 15 s (20 atoms, 128 k-points, light settings) on 16 vCPUs, summing to 58 s.", "r²SCAN relaxation, 4 runs (5 atoms, spin-polarised): from 8 s (200 k-points, 2 steps) to 15 s (400 k-points, 6 steps) on 4 vCPUs (AMD EPYC), summing to 48 s.", "r²SCAN relaxation, 8 runs (spin-polarised): from 4 s (10 atoms, 96 k-points, 2 steps) to 17 s (20 atoms, 72 k-points, 7 steps) on 16 vCPUs (AMD EPYC), summing to 82 s.", "r²SCAN single point with band energies, 2 runs (5 atoms, 392 k-points, spin-polarised): 9 s (bands at 17 k-points) and 19 s (bands at 128 k-points) on 4 vCPUs (AMD EPYC).", "Together these used 53 vCPU-minutes."]}}